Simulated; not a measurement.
{"formula": "ZnWN2", "space_group": "P6_3/mmc", "property": "point defect", "of": {"defect": "interstitial N"}, "method": {"name": "HSE06 supercell at one k-point, with the atoms held where r²SCAN left them after a search in PBEsol, and corrected for its size", "program": "VASP 6.6.1, with our DFT code for the band gap and the permittivities, and pydefect 0.10.1 for the correction"}, "notes": ["Charges from −1 to −3 were calculated, in a supercell of 96 atoms whose images lie 10.1 Å apart. There, at one mean-value k-point, away from Γ, VASP relaxed nine defect structures with PBEsol, and then, with r²SCAN, the best at each charge that the defect held. A relaxation stops, often at its first step in the second functional, once it is predicted to gain under 4 meV more in the first or 8 meV in the second, and that gain is counted. One that runs out of steps may have up to 50 meV left. The size correction (after Kumagai and Oba) uses a static permittivity of 18 to 36 by axis.", "VASP then ran HSE06 on one of the defect's structures and on the perfect cell, with the atoms held. Those are the states that were stable in r²SCAN or might become so, and the hybrid hasn't tested any other charge. The valence-band top is the perfect cell's highest level, moved by r²SCAN's step from its k-point to the true top, and the gap of 1.0 eV is HSE06's by our DFT code. These values leave out spin–orbit coupling, which hardly changes the ground state's gap.", "Only its likeliest places were calculated, so a lower one may have been missed. Only the nearest neighbours are listed, so longer bonds may be left out.", "A shallow level's depth isn't the hybrid's own, since the model takes its mass and permittivity from the study in r²SCAN."], "caution": "Some of these results are doubtful; see the notes after them.", "values": {"host_band_gap_eV": 0.96, "stable_charges": [0, -1], "further_charges_may_be_stable": true, "transition_levels": [{"charges": "0/-1", "above_valence_band_eV": 0.01, "below_conduction_band_eV": 0.95, "kind": "shallow acceptor"}]}, "structure": {"cell": {"a": 2.904, "c": 10.768}, "sites": [["Zn", "2a", 0, 0, 0], ["W", "2c", "1/3", "2/3", 0.25], ["N", "4f", "1/3", "2/3", 0.6294]], "relaxed_in": "r²SCAN", "starting_structure": "a calculated one from the Open Quantum Materials Database"}, "ground_state": {"method": "r²SCAN", "program": "our DFT code", "energy_above_hull_meV_per_atom": 35, "magnetic_order": "none"}, "notes_on_the_results": {"notes": ["As the Fermi level rises through the gap, the defect's charge goes from 0 to −1. (0/−1) is shallow: no supercell had that charge, and a hydrogen-like model with a calculated band mass of 0.62 free-electron masses binds it by roughly 0.01 eV. No positive state was found to be stable in the gap.", "Counting from the valence-band top, the study from r²SCAN's energies, in the same gap, has (0/−1) shallow, about 0.01 eV from the valence-band top by a hydrogen-like model.", "At a charge of −1, it has 1 N at 1.34 Å.", "At a charge of −1, HSE06 leaves a force of 1.1 eV/Å, net of any in the perfect cell, on an atom, so that state might gain up to some tenths of an eV by relaxing.", "No run was made at a charge of 0, so a deeper state there isn't ruled out. No run was made at a positive charge, since the search stops where PBEsol shows no level of the defect's own for more holes, so such a state isn't ruled out.", "The remaining notes are on the crystal's structure and ground state.", "Another structure of this formula, one built by analogy with a form of ZnMoN₂, in space group P6_3mc, lies 24 meV per atom below the crystal.", "In r²SCAN, a gap as narrow as this crystal's is often half the real one, or less."], "on_the_method": {"known_error": "This sort of defect wasn't checked systematically, but donors' levels deeper than 0.1 eV were 0.3 eV from measured ones on average, and anion vacancies' 0.5 eV."}}, "run_times": {"this_property": ["Our DFT code, r²SCAN single point (8 atoms, 192 k-points): 8 s on 4 vCPUs (Intel Xeon Platinum 8375C).", "Our DFT code, HSE06 single point with band energies (8 atoms, 243 k-points, bands at 2 k-points): 37 s on 16 vCPUs (AMD EPYC).", "Our DFT code, HSE06 single point (8 atoms, 243 k-points): 33 s on 16 vCPUs (Intel Xeon).", "Our DFT code, r²SCAN single point with band energies (8 atoms, 300 k-points, bands at 4 k-points): 6 s on 4 vCPUs (AMD EPYC).", "Our DFT code, r²SCAN DFPT Γ-point phonons, permittivity and Born charges with their ground state (8 atoms, 243 k-points, further k-points of its own for the field's response): 15 s on 16 vCPUs (AMD EPYC).", "pydefect, finite-size charge corrections, 12 runs: 2 to 3 s each on 4 vCPUs, summing to 29 s.", "Its runs, timed or not, include those on the perfect crystal, and the semilocal search for the defect's structures."]}}